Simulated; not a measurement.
{"formula": "Li4Mn3Cr(PO4)4", "space_group": "Pm", "property": "magnetic ordering temperature, exchange couplings and magnons", "method": {"name": "r²SCAN+U (U = 1.7 eV on Mn and 1 eV on Cr) fit to collinear orders' energies, with a classical Monte Carlo", "program": "The DFT code and UppASD 6.0.2", "known_error": "On oxides and fluorides with a U it was mostly too low, and came within a quarter of the measured ordering temperature for 7 of 9 in our first test but only 1 of 11 in a second, where it gave 0.1 to 2 times the measured one, and it was far too high for a ferromagnetic iodide."}, "notes": ["These values belong to the calculated collinear order, which may well not be the real one, and another order would have others.", "The couplings are from the energies of collinear orders, with the relaxed crystal held. 22 runs were made, in cells of up to 56 atoms. The k-meshes have 16 to 36 points.", "The model leaves out anisotropy, which can hold a collinear order against a small gain.", "The Curie–Weiss temperature is much rougher than an ordering temperature, and can have the wrong sign where couplings compete.", "A coupling's neighbours are the number of such pairs that an atom of its first site has, on average.", "With a U the couplings and magnons may still be too strong. Classical spins order too low, which can hide that in the temperature.", "An element's sites are numbered as they come in the structure.", "The remaining notes are on the crystal's structure and ground state.", "In our tests on oxides, the gap in r²SCAN with a U missed measured ones by 0.5 eV on average, and was about as often too wide as too narrow.", "r²SCAN+U can choose the wrong magnetic order, or give one to a crystal that really has none."], "caution": "Some of these results are doubtful; see the notes after them.", "structure": {"cell": {"a": 4.724, "b": 6.161, "c": 10.33, "beta": 90.9}, "sites": [["Li", "2c", 0, 0.2471, 0], ["Li", "2c", 0.4851, 0.2469, 0.4949], ["Mn", "1a", 0.0257, 0, 0.7164], ["Mn", "1a", 0.4584, 0, 0.2151], ["Mn", "1b", 0.5226, 0.5, 0.7783], ["Cr", "1b", 0.9358, 0.5, 0.2819], ["P", "1a", 0.5887, 0, 0.9063], ["P", "1a", 0.9013, 0, 0.4066], ["P", "1b", 0.0738, 0.5, 0.5859], ["P", "1b", 0.4009, 0.5, 0.093], ["O", "1a", 0.2242, 0, 0.4056], ["O", "1a", 0.2654, 0, 0.9025], ["O", "1a", 0.7147, 0, 0.0448], ["O", "1a", 0.7769, 0, 0.5439], ["O", "1b", 0.1842, 0.5, 0.4454], ["O", "1b", 0.2866, 0.5, 0.9521], ["O", "1b", 0.7259, 0.5, 0.1023], ["O", "1b", 0.7514, 0.5, 0.591], ["O", "2c", 0.2116, 0.301, 0.6546], ["O", "2c", 0.2703, 0.2981, 0.1586], ["O", "2c", 0.7179, 0.1999, 0.8365], ["O", "2c", 0.7684, 0.198, 0.3354]], "relaxed_in": "r²SCAN+U (U = 1.7 eV on Mn and 1 eV on Cr)", "starting_structure": "a calculated one from the Materials Project"}, "values": {"curie_temperature_K": null, "mean_field_temperature_K": null, "curie_weiss_temperature_K": -44, "model_keeps_the_order": false, "magnon_bandwidth_meV": null, "mean_spins_with_what_they_induce_μB": {"Mn1": 5.0, "Mn2": 5.0, "Mn3": 5.0, "Cr": 4.0}, "chief_couplings": [{"pair": "Mn2–Cr", "distance_Å": 3.87, "neighbours": 2, "spins": "opposed", "J_meV": -2.6}, {"pair": "Mn2–Cr", "distance_Å": 4.01, "neighbours": 2, "spins": "opposed", "J_meV": -2.38}, {"pair": "Mn1–Mn3", "distance_Å": 3.92, "neighbours": 2, "spins": "opposed", "J_meV": -2.29}, {"pair": "Mn1–Mn3", "distance_Å": 3.95, "neighbours": 2, "spins": "opposed", "J_meV": -2.63}, {"pair": "Mn1–Mn1", "distance_Å": 4.72, "neighbours": 2, "spins": "parallel", "J_meV": -0.05}, {"pair": "Mn2–Mn2", "distance_Å": 4.72, "neighbours": 2, "spins": "parallel", "J_meV": -0.08}, {"pair": "Mn3–Mn3", "distance_Å": 4.72, "neighbours": 2, "spins": "parallel", "J_meV": -0.06}, {"pair": "Cr–Cr", "distance_Å": 4.72, "neighbours": 2, "spins": "parallel", "J_meV": -0.15}, {"pair": "Mn1–Cr", "distance_Å": 5.46, "neighbours": 2, "spins": "opposed", "J_meV": 0.11}, {"pair": "Mn2–Mn3", "distance_Å": 5.48, "neighbours": 2, "spins": "opposed", "J_meV": -1.07}, {"pair": "Mn1–Mn2", "distance_Å": 5.51, "neighbours": 1, "spins": "parallel", "J_meV": -0.03}, {"pair": "Mn1–Mn2", "distance_Å": 5.6, "neighbours": 1, "spins": "parallel", "J_meV": -0.18}, {"pair": "Mn1–Mn2", "distance_Å": 5.79, "neighbours": 1, "spins": "parallel", "J_meV": -0.07}, {"pair": "Mn3–Cr", "distance_Å": 5.52, "neighbours": 1, "spins": "parallel", "J_meV": -0.38}, {"pair": "Mn3–Cr", "distance_Å": 5.52, "neighbours": 1, "spins": "parallel", "J_meV": 0.09}, {"pair": "Mn3–Cr", "distance_Å": 5.79, "neighbours": 1, "spins": "parallel", "J_meV": -0.34}]}, "ground_state": {"method": "r²SCAN+U", "program": "dft", "energy_above_hull_meV_per_atom": 12, "magnetic_order": "ferrimagnetic", "kind_of_order_is_decided_in_this_method": false}, "notes_on_the_results": {"notes": ["They are fitted to E = −Σ J e·e over pairs of unit vectors, so a positive J favours parallel spins. There are 16 couplings, out to 5.8 Å, which take in those of longer bonds. The fit misses the energies by 0.00 meV per spin, where those energies span 11 meV per spin.", "All of one atom's couplings add up to: Mn1 +9.23, Mn2 +11.7, Mn3 +11.2, Cr +8.81 meV. In such a sum each counts as positive where it favours this order. In the model, parallel spins lie 11 meV per spin above this order, with the structure held.", "Cooled in UppASD, the model ends in another collinear order, 0.60 meV per spin below this order. That gain is 10.5% of the cooled state's energy. In that state the Mn3–Cr pairs at 5.52 Å that are parallel in this order have a mean cosine of 0.00, and the Mn3–Cr pairs at 5.79 Å that are parallel in this order have a mean cosine of −1.00.", "In a classical Monte Carlo (UppASD) the cooled state orders at 30 K, against 44 K in mean field. Since that state isn't the collinear order that was calculated, neither of its temperatures is given as a value. In a ferrimagnet the Curie–Weiss temperature describes only the susceptibility far above the transition, and says little about the transition itself.", "With the same couplings, quantum spins that all had one S would have mean-field and Curie–Weiss temperatures (S + 1)/S times as large as these classical ones. But the model's moments differ in size, and if the real spins do too, no such factor holds.", "The remaining notes are on the crystal's structure and ground state.", "The magnetic order is undecided, since the lowest states are too close to rank with confidence."]}, "run_times": {"this_property": ["r²SCAN+U single point, 22 runs (spin-polarised): from 8 s (28 atoms, 36 k-points) to 45 s (56 atoms, 18 k-points) on 16 vCPUs, summing to 7.2 min.", "UppASD, classical Heisenberg Monte Carlo temperature scan with the model's ground state (4 spins and 22 couplings per cell, supercells of some thousands of spins): 38 s on 16 vCPUs (AMD EPYC).", "Together these used 2.1 vCPU-hours."]}}